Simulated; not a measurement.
{"formula": "K3LaCe2S6", "space_group": "C2/m", "property": "effective masses", "method": {"name": "r²SCAN+rVV10 without spin–orbit coupling or phonons, as the bare bands' conductivity masses, averaged over each edge's carriers at 300 K", "program": "The DFT code and BoltzTraP2 26.3.1", "known_error": "We have no test on magnets or on bands as narrow as its holes', whose masses depend strongly on the functional, and whose real carriers often hop as small polarons."}, "notes": ["A carrier's mass is the harmonic mean over directions.", "The distance to the next band is the least at one k-point, among the states within 0.1 eV of the edge.", "A density-of-states mass is that of one band with both spins which would hold as many carriers.", "The moments are held in their order, which a real crystal may have lost at 300 K. Another order, even of nearly the same energy, can halve or double a heavy mass.", "Values are capped at 50 mₑ. A heavier mass is only rough, and the interpolation's noise can make it far too light.", "Coordinates of k are in the reciprocal axes of the conventional cell.", "The remaining notes are on the crystal's structure and ground state.", "r²SCAN leaves the 4f electron of trivalent Ce at the Fermi level, which can make an insulator a metal. A partly filled 4f shell has several states in r²SCAN, and a calculation can end in one that is up to 0.1 eV per atom above the lowest.", "r²SCAN+rVV10 can choose the wrong magnetic order, or give one to a crystal that really has none."], "caution": "Some of these results are doubtful; see the notes after them.", "structure": {"cell": {"a": 7.338, "b": 12.71, "c": 7.654, "beta": 108.64}, "sites": [["K", "2a", 0, 0, 0], ["K", "4g", 0, 0.3334, 0], ["La", "2d", 0, 0.5, 0.5], ["Ce", "4h", 0, 0.1667, 0.5], ["S", "4i", 0.2341, 0, 0.711], ["S", "8j", 0.2384, 0.3319, 0.7108]], "relaxed_in": "r²SCAN+rVV10", "starting_structure": "a calculated one from the Alexandria database"}, "values": {"electron_mass_mₑ": 2.9, "electron_masses_by_direction_mₑ": {"at 2° from the normal to the ab plane": 2.2, "at 2° from a": 3.5, "along b": 3.6}, "electron_density_of_states_mass_mₑ": 2.6, "effective_density_of_conduction_states_at_300_K_per_cm3": 1.1e+20, "conduction_bottom_at": "zone-boundary point k = (0, 1, 0)", "distance_to_the_next_conduction_band_of_its_spin_eV": 0.0, "distance_to_the_conduction_bottom_of_the_other_spin_eV": 0.11, "hole_mass_mₑ": "over 50", "hole_masses_by_direction_mₑ": {"along b": 38, "along a": 38, "normal to the ab plane": "over 50"}, "hole_density_of_states_mass_mₑ": 14, "effective_density_of_valence_states_at_300_K_per_cm3": 1.3e+21, "valence_top_at": "zone-boundary point k = (0, 0, 0.5)", "distance_to_the_next_valence_band_of_its_spin_eV": 0.0, "distance_to_the_valence_top_of_the_other_spin_eV": 2.09}, "ground_state": {"method": "r²SCAN+rVV10", "program": "dft", "energy_above_hull_meV_per_atom": 0, "magnetic_order": "ferromagnetic", "kind_of_order_is_decided_in_this_method": false}, "notes_on_the_results": {"notes": ["Holes, whose edge lies at the zone-boundary point k = (0, 0, 0.5): 38.0 mₑ along b, 38.0 along a and 1300 normal to the ab plane, with a harmonic mean of 56. Their density-of-states mass, that of one band with both spins which would hold as many carriers as all their valleys do, is 14.1 mₑ. At the edge's own wavevector, the next band of its spin lies 0.10 eV lower. Among the states within 0.1 eV of the edge, that vertical distance falls to zero. The other spin's edge lies about 2.09 eV lower.", "The gap of these bands, 0.82 eV, is well under HSE06's, 2.98, so their edges may be other states than the real ones, or have other shapes.", "The conduction band may be cerium's 4f, which r²SCAN misplaces.", "The remaining notes are on the crystal's structure and ground state.", "The magnetic order is undecided, since the lowest states are too close to rank with confidence.", "The gap depends on the order: in r²SCAN+rVV10 and on the same k-points, another state, with opposed spins and no net moment, has a gap that is 0.11 eV wider.", "Beside the open 4f shell of trivalent Ce, the gap in r²SCAN+rVV10 usually opens at the 4f levels, and one of this size was typically a third of HSE06's in our tests."]}, "run_times": {"this_property": ["r²SCAN+rVV10 single point with band energies, 6 runs (12 atoms, 5×5×5 k-mesh, spin-polarised): from 32 s (bands at 1 k-point) to 1.7 min (bands at 320 k-points) on 16 vCPUs (Intel Xeon), summing to 6.6 min.", "BoltzTraP2, band interpolation and Boltzmann transport (12 atoms, 14 bands, 536 irreducible k-points): 11 s on 4 vCPUs (AMD EPYC).", "Together these used 1.8 vCPU-hours."]}}